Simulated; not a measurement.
{"material": "amorphous Al₀.₉Zn₀.₁O₁.₄₅ on monolayer WS₂", "family": "amorphous insulators on monolayer channels", "design": {"channel": "WS2", "host": "Al", "guest": "Zn", "share": 0.1, "nitrogen": 0}, "what": "one cell of amorphous Al₀.₉Zn₀.₁O₁.₄₅", "formula": "Al46Zn5O74", "method": "Quenched from the melt with the learned potential PET-MAD, which also gave the vibrations, and relaxed with its cell in r²SCAN (our DFT code). The gap with vibrations is from one snapshot, so its difference from the gap at rest is noisy. A gap is at Γ. It passes over one filled level for every 20 anions, and up to as many empty ones that are spread over fewer than ten atoms. Our DFT code is version 0.2.0, and VASP is version 6.6.1, in our patched build r10. PET-MAD gives forces in two ways, as the gradient of its energy and by a quicker direct prediction, which needn't agree with it. This cell was quenched with the gradient, and the glasses in the method's own check against measurements with the direct forces. The optical permittivity is from r²SCAN in VASP.", "check_against_measurements": {"summary": "This method failed its check, against 20 barriers for holes by photoemission on MoS₂ and WS₂ of one or more layers. A change of insulator was 1.31 eV off (root mean square), where 0.5 was allowed and predicting no change gives 1.28. The values were 1.0 eV off, and the worst, one each of TiO₂ and ZnO, 2.5 eV. Three changes of channel on silica were 0.95 eV off, against 0.57. Six conduction edges by internal photoemission were from 0.4 eV too low to 1.4 eV too high. These figures are from before hydrogen was tethered to the anions in the melt. The channel's gap, which the barrier for electrons subtracts, is unchecked, as are the density, the permittivity and the bonds.", "properties": {}}, "caveats": ["By our own rule, a cell is partly crystallised if its cations' strongest Bragg peak is over half a perfect crystal's. Glassy ones have 0.15 to 0.4 of it, and some lie between.", "The hybrid's gaps of these glasses can miss those of real films by about 2 eV either way. Silica's is 9.9 eV against a measured 8.9 (Afanas'ev and Stesmans, 2000)."], "quench_ps": 13.8, "partly_crystallised": false, "density_g_cm3": 3.326, "optical_permittivity_zz": 2.843, "gap_ev": {"r2scan": 4.105, "hse06": 5.272, "dielectric_dependent_pbe0": 7.055, "dielectric_dependent_pbe0_with_vibrations": 6.667}, "cations": {"Al": {"anions_around": 4.609, "median_bond_angstrom": 1.808}, "Zn": {"anions_around": 3.8, "median_bond_angstrom": 1.978}}, "largest_force_left_ev_angstrom": 0.055, "structure_from_learned_potential": {"lattice_angstrom": [[11.156, 0.0, 0.0], [0.0, 11.156, 0.0], [0.0, 0.0, 11.156]], "sites_fractional": [["Al", 0.9359, 0.1251, 0.4422], ["O", 0.8468, 0.6554, 0.7266], ["O", 0.0278, 0.2542, 0.0209], ["O", 0.6706, 0.8189, 0.3613], ["Al", 0.3883, 0.9801, 0.776], ["O", 0.4327, 0.0792, 0.1912], ["O", 0.8078, 0.4538, 0.5153], ["Al", 0.4691, 0.2064, 0.9006], ["Zn", 0.863, 0.4785, 0.7137], ["Zn", 0.5344, 0.3451, 0.6593], ["Al", 0.7014, 0.7847, 0.5147], ["O", 0.1948, 0.0627, 0.9849], ["O", 0.7126, 0.0885, 0.7787], ["Al", 0.8213, 0.3054, 0.5542], ["O", 0.3036, 0.8883, 0.8741], ["Al", 0.2022, 0.2186, 0.3798], ["O", 0.9779, 0.6302, 0.1134], ["O", 0.0651, 0.876, 0.1093], ["O", 0.3669, 0.134, 0.8105], ["O", 0.682, 0.9575, 0.5412], ["O", 0.6258, 0.6823, 0.1247], ["Al", 0.0691, 0.5315, 0.5197], ["O", 0.2777, 0.8273, 0.3734], ["Al", 0.5775, 0.0859, 0.1323], ["O", 0.6903, 0.6218, 0.8903], ["Al", 0.9474, 0.7479, 0.6517], ["O", 0.7883, 0.2599, 0.9623], ["O", 0.4693, 0.7206, 0.9656], ["Al", 0.8239, 0.9986, 0.1992], ["O", 0.391, 0.994, 0.6156], ["Al", 0.0539, 0.3826, 0.929], ["Al", 0.8962, 0.1441, 0.0024], ["O", 0.8632, 0.7911, 0.5241], ["Al", 0.0571, 0.2864, 0.651], ["Al", 0.1535, 0.8242, 0.2474], ["O", 0.6316, 0.7796, 0.6598], ["Al", 0.3704, 0.9585, 0.2788], ["Al", 0.6561, 0.9968, 0.9205], ["O", 0.2946, 0.0917, 0.3994], ["O", 0.3114, 0.3727, 0.734], ["Al", 0.8982, 0.9204, 0.8683], ["Al", 0.1118, 0.1288, 0.8709], ["Al", 0.576, 0.5907, 0.9909], ["O", 0.2294, 0.5321, 0.5491], ["O", 0.3866, 0.2722, 0.0139], ["Al", 0.7191, 0.516, 0.4087], ["O", 0.5826, 0.1334, 0.9772], ["Al", 0.2, 0.9047, 0.022], ["O", 0.0278, 0.9949, 0.5129], ["Al", 0.4503, 0.4359, 0.3474], ["O", 0.9126, 0.1289, 0.1612], ["O", 0.2957, 0.6327, 0.7773], ["O", 0.0212, 0.5137, 0.3772], ["O", 0.0304, 0.7954, 0.3323], ["Zn", 0.2924, 0.1457, 0.1066], ["O", 0.6078, 0.3994, 0.3644], ["Al", 0.3106, 0.3941, 0.5597], ["O", 0.5383, 0.9529, 0.8057], ["Al", 0.1031, 0.9567, 0.6461], ["O", 0.1903, 0.2682, 0.5651], ["O", 0.6231, 0.4419, 0.0554], ["O", 0.8757, 0.0014, 0.3542], ["Al", 0.7141, 0.7253, 0.7791], ["O", 0.1889, 0.2368, 0.2133], ["Al", 0.2361, 0.6789, 0.6296], ["O", 0.7947, 0.5903, 0.2887], ["Al", 0.5255, 0.801, 0.0894], ["Al", 0.0155, 0.2545, 0.1919], ["O", 0.917, 0.7821, 0.9438], ["O", 0.0709, 0.6673, 0.607], ["O", 0.5625, 0.3005, 0.8181], ["O", 0.6408, 0.6299, 0.4885], ["O", 0.3147, 0.3554, 0.3947], ["O", 0.7541, 0.3283, 0.697], ["O", 0.4348, 0.5007, 0.9429], ["O", 0.2044, 0.7285, 0.9951], ["O", 0.8244, 0.8348, 0.1803], ["O", 0.4631, 0.4641, 0.5569], ["O", 0.4078, 0.4359, 0.1955], ["O", 0.7924, 0.2209, 0.423], ["O", 0.4427, 0.8114, 0.2187], ["Zn", 0.2398, 0.4065, 0.2202], ["Al", 0.9509, 0.8833, 0.4251], ["O", 0.1785, 0.4851, 0.9473], ["Al", 0.3508, 0.7062, 0.2904], ["Al", 0.4868, 0.6158, 0.5159], ["Al", 0.4274, 0.1012, 0.4911], ["O", 0.6742, 0.0285, 0.2478], ["O", 0.4645, 0.9453, 0.415], ["O", 0.9286, 0.4639, 0.8825], ["Al", 0.3273, 0.7341, 0.8969], ["Al", 0.9507, 0.5162, 0.238], ["O", 0.8768, 0.3753, 0.1836], ["O", 0.8004, 0.009, 0.0081], ["O", 0.5655, 0.1428, 0.4222], ["O", 0.2189, 0.6696, 0.2124], ["O", 0.9701, 0.0636, 0.8817], ["O", 0.4304, 0.5945, 0.3665], ["O", 0.0386, 0.2168, 0.3606], ["O", 0.7506, 0.8779, 0.8178], ["O", 0.9401, 0.2042, 0.5885], ["Al", 0.7108, 0.2395, 0.8219], ["Al", 0.6577, 0.2418, 0.3422], ["O", 0.0966, 0.2781, 0.8073], ["O", 0.0945, 0.4578, 0.1579], ["Al", 0.6239, 0.9795, 0.393], ["O", 0.5852, 0.9344, 0.0514], ["Al", 0.3446, 0.8704, 0.5185], ["O", 0.9891, 0.8796, 0.732], ["Al", 0.6566, 0.9523, 0.697], ["Al", 0.7416, 0.3392, 0.0977], ["Al", 0.3049, 0.4853, 0.8471], ["Al", 0.468, 0.3963, 0.0593], ["O", 0.3896, 0.7241, 0.5693], ["O", 0.255, 0.9296, 0.1732], ["O", 0.2137, 0.846, 0.6168], ["O", 0.647, 0.2399, 0.1827], ["O", 0.4096, 0.2318, 0.5872], ["Al", 0.945, 0.7834, 0.097], ["O", 0.0116, 0.4322, 0.6299], ["Al", 0.143, 0.5987, 0.0809], ["O", 0.1664, 0.0835, 0.7207], ["Al", 0.7246, 0.7272, 0.2421], ["Al", 0.2868, 0.207, 0.6928], ["Zn", 0.8757, 0.6151, 0.9281]]}, "structure_after_r2scan": {"lattice_angstrom": [[11.196, -0.191, -0.221], [-0.191, 11.085, -0.099], [-0.221, -0.099, 11.078]], "sites_fractional": [["Al", 0.9348, 0.1213, 0.4459], ["O", 0.8506, 0.6452, 0.7252], ["O", 0.0266, 0.2414, 0.0238], ["O", 0.6729, 0.8231, 0.3566], ["Al", 0.3973, 0.9812, 0.7771], ["O", 0.4299, 0.0898, 0.1992], ["O", 0.8217, 0.4641, 0.5023], ["Al", 0.4722, 0.2249, 0.9003], ["Zn", 0.8873, 0.4736, 0.7289], ["Zn", 0.5526, 0.3531, 0.6525], ["Al", 0.7024, 0.7749, 0.5071], ["O", 0.1949, 0.067, 0.9842], ["O", 0.7129, 0.0965, 0.7887], ["Al", 0.8499, 0.3195, 0.5521], ["O", 0.3072, 0.8955, 0.8706], ["Al", 0.2046, 0.2187, 0.3849], ["O", 0.9778, 0.6353, 0.1102], ["O", 0.0634, 0.8807, 0.1067], ["O", 0.3777, 0.1349, 0.809], ["O", 0.6751, 0.9386, 0.5493], ["O", 0.6183, 0.6846, 0.1252], ["Al", 0.0682, 0.5147, 0.5132], ["O", 0.273, 0.829, 0.3721], ["Al", 0.5696, 0.0922, 0.1366], ["O", 0.687, 0.6231, 0.8882], ["Al", 0.9497, 0.736, 0.6457], ["O", 0.7883, 0.2619, 0.9659], ["O", 0.4623, 0.7217, 0.9649], ["Al", 0.8102, 0.9968, 0.2002], ["O", 0.3852, 0.0011, 0.6168], ["Al", 0.0593, 0.3876, 0.9572], ["Al", 0.8864, 0.1372, 0.0049], ["O", 0.8639, 0.7845, 0.5195], ["Al", 0.0664, 0.2636, 0.6601], ["Al", 0.1526, 0.8261, 0.2448], ["O", 0.6156, 0.7192, 0.639], ["Al", 0.369, 0.9644, 0.2817], ["Al", 0.6412, 0.0087, 0.9297], ["O", 0.298, 0.0927, 0.3969], ["O", 0.3142, 0.3689, 0.7374], ["Al", 0.9036, 0.9074, 0.8496], ["Al", 0.099, 0.1401, 0.8855], ["Al", 0.5735, 0.5939, 0.9881], ["O", 0.2263, 0.5228, 0.5544], ["O", 0.386, 0.2787, 0.0149], ["Al", 0.7243, 0.511, 0.3947], ["O", 0.5729, 0.1418, 0.9815], ["Al", 0.1962, 0.9106, 0.0209], ["O", 0.032, 0.9902, 0.5115], ["Al", 0.4492, 0.4447, 0.3565], ["O", 0.9092, 0.1211, 0.1651], ["O", 0.2933, 0.6336, 0.7759], ["O", 0.0429, 0.4996, 0.3595], ["O", 0.0264, 0.7967, 0.3232], ["Zn", 0.2917, 0.1569, 0.1114], ["O", 0.604, 0.3946, 0.3666], ["Al", 0.3174, 0.3946, 0.5652], ["O", 0.5473, 0.944, 0.8001], ["Al", 0.1076, 0.9568, 0.6474], ["O", 0.1947, 0.2611, 0.5651], ["O", 0.6221, 0.4441, 0.063], ["O", 0.8661, 0.9969, 0.3596], ["Al", 0.7132, 0.7097, 0.7634], ["O", 0.1847, 0.2442, 0.2178], ["Al", 0.2359, 0.6749, 0.6258], ["O", 0.8015, 0.5866, 0.2758], ["Al", 0.5177, 0.8023, 0.094], ["Al", 0.0135, 0.2445, 0.1989], ["O", 0.9034, 0.7847, 0.9447], ["O", 0.0677, 0.6533, 0.6003], ["O", 0.573, 0.3089, 0.8153], ["O", 0.6426, 0.627, 0.4505], ["O", 0.3152, 0.3582, 0.3992], ["O", 0.7659, 0.3336, 0.691], ["O", 0.4384, 0.4996, 0.9435], ["O", 0.1974, 0.7399, 0.9866], ["O", 0.8189, 0.8341, 0.1786], ["O", 0.4696, 0.4734, 0.5639], ["O", 0.3985, 0.4469, 0.2023], ["O", 0.8028, 0.2285, 0.4216], ["O", 0.4395, 0.8136, 0.2231], ["Zn", 0.2258, 0.4211, 0.2322], ["Al", 0.9495, 0.8795, 0.4208], ["O", 0.1865, 0.4946, 0.9444], ["Al", 0.3491, 0.7072, 0.2947], ["Al", 0.5034, 0.6305, 0.5323], ["Al", 0.4325, 0.104, 0.4924], ["O", 0.6655, 0.0302, 0.2522], ["O", 0.4636, 0.9469, 0.4197], ["O", 0.9366, 0.4674, 0.8978], ["Al", 0.3218, 0.7414, 0.8938], ["Al", 0.9529, 0.5154, 0.2271], ["O", 0.8793, 0.3702, 0.1835], ["O", 0.7797, 0.0114, 0.0166], ["O", 0.5774, 0.1401, 0.4375], ["O", 0.2171, 0.6695, 0.2064], ["O", 0.9601, 0.0557, 0.885], ["O", 0.4241, 0.6013, 0.3793], ["O", 0.0408, 0.2087, 0.365], ["O", 0.7622, 0.8663, 0.7765], ["O", 0.9386, 0.1886, 0.5958], ["Al", 0.7191, 0.2522, 0.8184], ["Al", 0.661, 0.2404, 0.349], ["O", 0.0892, 0.2871, 0.8199], ["O", 0.0885, 0.4566, 0.1287], ["Al", 0.6235, 0.9763, 0.3971], ["O", 0.5652, 0.9411, 0.0521], ["Al", 0.3399, 0.8706, 0.5203], ["O", 0.0014, 0.8684, 0.73], ["Al", 0.6675, 0.9691, 0.701], ["Al", 0.7384, 0.3388, 0.1005], ["Al", 0.3065, 0.4872, 0.8458], ["Al", 0.4637, 0.4059, 0.0712], ["O", 0.3849, 0.7267, 0.5707], ["O", 0.2555, 0.9315, 0.1723], ["O", 0.2109, 0.8438, 0.6159], ["O", 0.649, 0.2403, 0.1878], ["O", 0.4166, 0.2374, 0.587], ["Al", 0.94, 0.7886, 0.0993], ["O", 0.005, 0.4051, 0.6148], ["Al", 0.1424, 0.6068, 0.0682], ["O", 0.1555, 0.0975, 0.7238], ["Al", 0.7235, 0.7234, 0.2434], ["Al", 0.2963, 0.2032, 0.6906], ["Zn", 0.8666, 0.6129, 0.9357]]}, "run_times": ["r²SCAN and HSE06 on the channel in our DFT code, 2 runs (3 to 12 atoms): 22 to 28 s each on 16 vCPUs (AMD EPYC, Intel Xeon).", "melt and quench of the film with PET-MAD, 16 runs (149 atoms): 845 to 3,243 s each on 4 vCPUs (AMD EPYC, Intel Xeon).", "relaxation of the sheet on the film with PET-MAD and D3, 16 runs (185 atoms): 452 to 925 s each on 4 vCPUs (AMD EPYC).", "r²SCAN+rVV10 relaxation of the stack in our DFT code, 16 runs (185 atoms): 41 to 260 s each on 16 vCPUs (AMD EPYC, Intel Xeon).", "melt, quench and vibrations of the glass with PET-MAD, on its energy's gradient, 6 runs (125 atoms): 4,056 to 4,345 s each on 4 vCPUs (AMD EPYC).", "r²SCAN relaxation of the glass in our DFT code, 6 runs (125 atoms): 143 to 353 s each on 16 vCPUs (AMD EPYC, Intel Xeon).", "levels of the glass in our DFT code, once with HSE06 and twice with dielectric-dependent PBE0, 6 runs (125 atoms): 136 to 232 s each on 16 vCPUs (AMD EPYC, Intel Xeon)."]}